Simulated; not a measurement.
{"formula": "NbRh3", "space_group": "Pm-3m", "property": "Raman spectrum", "method": {"name": "harmonic modes at Γ, from force constants by perturbation theory in r²SCAN", "program": "The DFT code, with our own scripts for the modes and their symmetries", "known_error": "In our tests on 8 metals, half of 23 measured Raman lines were met within 2.1%, but three were 13 to 15% off."}, "notes": ["The k-points can move a metal's low modes far: in our tests a denser mesh raised one by half in one metal, and made a large imaginary one real in another.", "The remaining notes are on the crystal's structure and ground state.", "A real form can lie above another if it is made at high pressure or temperature. DFT can also misrank two forms, as r²SCAN puts rutile above anatase, and hcp Co above bcc."], "caution": "The crystal's structure or ground state is in some doubt; see the notes after the results.", "values": {"lines_allowed_by_symmetry": 0, "strongest_line_cm-1": null, "strongest_line_percent_of_area": null, "strongest_line_efficiency_1e-9_per_cm_per_sr": 0, "total_efficiency_1e-9_per_cm_per_sr": 0, "lines": [], "optical_modes_by_where_symmetry_allows_them": {"infrared": "2T1u", "neither Raman nor infrared": "T2u"}}, "structure": {"cell": {"a": 3.866}, "sites": [["Nb", "1a", 0, 0, 0], ["Rh", "3c", 0, 0.5, 0.5]], "relaxed_in": "r²SCAN", "starting_structure": "a measured one from the Crystallography Open Database"}, "ground_state": {"method": "r²SCAN", "program": "dft", "energy_above_hull_meV_per_atom": 7, "magnetic_order": "none"}, "notes_on_the_results": {"notes": ["There is no first-order Raman line. Weaker scattering by pairs of phonons isn't calculated.", "A separate calculation of its harmonic spectrum, by frozen waves, found no imaginary mode at its own wavevectors.", "The remaining notes are on the crystal's structure and ground state.", "The crystal lies 7 meV per atom above another structure of this formula, one from the Materials Project in space group P6_3/mmc."]}, "run_times": {"this_property": ["r²SCAN DFPT Γ-point phonons with their ground state (4 atoms, 3,456 k-points): 2.5 min on 16 vCPUs (AMD EPYC)."]}}